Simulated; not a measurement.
{"formula": "Gd(SO4)F", "space_group": "Pnma", "property": "band gap", "method": {"name": "HSE06, without phonons or spin–orbit coupling", "program": "dft"}, "notes": ["HSE06's band edges were sought on its k-mesh, at points where the ground state's bands lie at or near their edges, and where its own levels pointed to a narrower gap. So a place that symmetry doesn't fix is usually taken from those bands, and is only rough.", "HSE06 with spin–orbit coupling isn't set up here for magnets.", "Coordinates of k are in the reciprocal axes of the conventional cell.", "The remaining notes are on the crystal's structure and ground state.", "r²SCAN can choose the wrong magnetic order, or give one to a crystal that really has none."], "caution": "The crystal's structure or ground state is in some doubt; see the notes after the results.", "structure": {"cell": {"a": 8.449, "b": 7.039, "c": 6.443}, "sites": [["Gd", "4c", 0.0532, 0.25, 0.1496], ["S", "4c", 0.4076, 0.25, 0.8127], ["O", "4c", 0.0177, 0.25, 0.5133], ["O", "4c", 0.243, 0.25, 0.8786], ["O", "8d", 0.0606, 0.5835, 0.1739], ["F", "4c", 0.2927, 0.25, 0.2986]], "relaxed_in": "r²SCAN", "starting_structure": "a calculated one from the Materials Project"}, "values": {"band_gap_eV": 7.92, "gap_type": "indirect", "valence_top_at": "Γ", "conduction_bottom_at": "near k = (0, 0.33, 0)", "least_direct_gap_eV": 7.98, "least_direct_gap_at": "near k = (0, 0.33, 0)", "band_gap_with_spin_orbit_eV": null}, "ground_state": {"method": "r²SCAN", "program": "dft", "energy_above_hull_meV_per_atom": 0, "band_gap_eV": 5.05, "magnetic_order": "antiferromagnetic", "kind_of_order_is_decided_in_this_method": false}, "notes_on_the_results": {"notes": ["At their nearest, the two edges' k-points lie 0.30 Å⁻¹ apart.", "The remaining notes are on the crystal's structure and ground state.", "The magnetic order is undecided, since the lowest states are too close to rank with confidence.", "The gap depends on the order: in r²SCAN and on the same k-points, another state, with a net moment of 3.5 μB per formula unit, has a gap that is 0.07 eV narrower."], "on_the_method": {"known_error": "In our tests on 19 crystals other than halides to which it gave over 6 eV, HSE06 missed the measured gap, mostly an edge of absorption, by 0.65 eV on average, and was usually too narrow."}}, "run_times": {"this_property": ["HSE06 single point with band energies (28 atoms, 3×3×3 k-mesh, bands at 8 k-points, spin-polarised): 3.5 min on 16 vCPUs (Intel Xeon)."]}}